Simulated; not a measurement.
{"material": "Al0.75Sc0.25N with Zr on 6.25% of the cation sites and compensating vacancies on 2.08% of the cation sites, as a (0001) film at +1% biaxial strain", "series": ["Al0.75Sc0.25N with 3 X on cation sites and 1 cation vacancy, in a cell of 48 formula units, as a film at +1% strain: the element X changes", "Al0.75Sc0.25N with 3 Zr on cation sites and 1 cation vacancy, in a cell of 48 formula units, as a film: the strain changes"], "method": "Plane-wave PAW DFT in our DFT code, with static nuclei, in a neutral periodic cell of 48 formula units, Al32Sc12Zr3N48. Structures were searched with the learned potential PET-MAD, which also proposed the steps, and relaxed on r²SCAN+rVV10's forces at the k-point (¼, ¼, ¼). Values in r²SCAN, PBEsol and LDA are each relaxed again in that functional, on its own lattice, and HSE06's are single points on the r²SCAN+rVV10 structures. Energies, gaps and charges are taken on four k-points that include Γ, after a search for lower electronic states, which also tries spin in the main method, and in the others if the gap is narrow. A gap is between the last filled and the first empty level there, a defect's included. The smooth cutoff is centred at 570 eV, or 510 eV in HSE06. The film is a bulk cell with no surfaces, whose plane is held at this strain from the same composition's stress-free wurtzite phase (positive is tensile). Its height is free. The cations are in one fixed quasi-random arrangement. Coordinations are Hoppe's effective ones, with their weighted bond lengths. The dopants' and vacancies' sites aren't searched again in the reversed state, so it can differ in energy. Uniform reversal is a climbing elastic band on which the columns of atoms along c are held in step. The atoms are otherwise free. A barrier is its top over the starting state. That top wasn't tested for a second unstable direction, so a lower way may lie beside it. The polarisation is half the charge that a reversal moves along c, by Berry phases. Those phases, and the images' and the reversed state's energies, are at (¼, ¼, ¼). The steepest slope is the field along c at which the band's own path would run downhill throughout. Nothing is relaxed in a field, so it only estimates the intrinsic coercive field. Real films switch by nuclei and moving walls, at lower fields. The free path holds no atoms, and its barrier depends on the cell's size. It was searched with PET-MAD, on which its way between the saddles rests. The other methods have only the saddle that is highest in the main one.", "known_errors": ["The checks against measurements give mean differences, for r²SCAN+rVV10 unless another method is named. Our marks were set beforehand. A value's is in brackets, and changes between compositions or stresses have to be within 50% of their size, with 80% going the right way.", "The polarisation, against the remanent one of AlScN, AlBN, AlYN, AlGdN, GaScN and ZnMgO films: 7% off on 15 values (mark 10%); the changes are 37% off; 6 of 6 go the right way. This met our marks.", "The steepest slope of a uniform reversal's energy against its polarisation, in stress-free cells, against alloy films' coercive fields: 4.0 times as large on 9 values (mark 50%). This missed our marks. In clamped AlScN it's 6 times. Films switch by nuclei and moving walls.", "That slope's relative changes, against those of coercive fields: the changes are 39% off; 12 of 14 go the right way. This met our marks.", "Barriers have no measured values. Other dopants weren't checked, nor the effects of vacancies.", "VASP's r²SCAN+rVV10 differs by 1% on 6 barriers (of 228 meV per formula unit on average).", "In undoped crystals, on 24 barriers (of 409 meV per formula unit on average), the differences from the RPA are 3% for r²SCAN+rVV10, 4% for r²SCAN, 8% for PBEsol, 4% for LDA and 2% for HSE06.", "The free path is searched twice, the second time harder, and the lower sound one is kept. ", "Our DFT code warns that the Berry phases' mesh is coarse, but 2×2×4 k-points changed 7 polarisations by 0.2% at most.", "Another quasi-random arrangement of the dopants changed 12 uniform barriers by 4% on average, and 19 meV per formula unit at most."], "starting_state": {"r²SCAN+rVV10": {"a_A": 3.308, "c_A": 4.874, "c_over_a": 1.473, "mean_u": 0.4092, "least_and_most_buckling_of_a_column_A": [0.05, 0.56], "volume_per_cation_site_A3": 23.1, "by_element": {"Al": {"coordination": 4.0, "bond_A": 1.909, "bader_charge_e": 2.49}, "Sc": {"coordination": 4.1, "bond_A": 2.098, "bader_charge_e": 1.89}, "Zr": {"coordination": 4.5, "bond_A": 2.111, "bader_charge_e": 2.33}, "N": {"coordination": 3.7, "bond_A": 1.951, "bader_charge_e": -2.28}}, "mean_stress_in_the_plane_GPa": 3.0}, "gap_eV": {"r²SCAN+rVV10": 2.75, "HSE06": 3.57}}, "uniform_reversal": {"by the layered hexagonal structure": {"motion": "Each buckled layer flattens, and buckles the other way.", "barrier_meV_per_formula_unit": {"r²SCAN+rVV10": 150.5, "r²SCAN": 159.7, "PBEsol": 111.1, "LDA": 106.3, "HSE06": 147.8}, "polarisation_uC_per_cm2": {"r²SCAN+rVV10": 94.7, "r²SCAN": 95.7, "PBEsol": 91.2, "LDA": 91.0}, "steepest_slope_as_a_field_there_and_back_MV_per_cm": {"r²SCAN+rVV10": [16.9, 16.2], "r²SCAN": [17.5, 16.9], "PBEsol": [13.2, 12.6], "LDA": [13.1, 12.4]}, "reversed_state's_energy_meV_per_formula_unit": {"r²SCAN+rVV10": 9.2, "r²SCAN": 8.8, "PBEsol": 8.2, "LDA": 9.0}, "r²SCAN+rVV10": {"anions'_mean_travel_against_the_cations_A": 0.893, "effective_charge_of_an_anion_over_that_travel_e": -3.06, "images": {"charge_switched_uC_per_cm2": [0.0, 6.8, 16.2, 29.2, 46.4, 68.5, 95.7, 120.4, 141.7, 159.0, 172.3, 182.2, 189.4], "energy_meV_per_formula_unit": [0.0, 7.3, 28.0, 59.5, 97.2, 133.2, 150.2, 136.2, 104.0, 67.8, 36.8, 16.3, 9.2], "largest_force_left_eV_per_A": 0.03}}, "top": {"r²SCAN+rVV10": {"a_A": 3.308, "c_A": 4.456, "c_over_a": 1.347, "mean_u": 0.5007, "least_and_most_buckling_of_a_column_A": [-0.04, 0.06], "volume_per_cation_site_A3": 21.12, "by_element": {"Al": {"coordination": 3.8, "bond_A": 1.89, "bader_charge_e": 2.52}, "Sc": {"coordination": 4.4, "bond_A": 2.065, "bader_charge_e": 1.86}, "Zr": {"coordination": 4.6, "bond_A": 2.067, "bader_charge_e": 2.3}, "N": {"coordination": 3.8, "bond_A": 1.936, "bader_charge_e": -2.29}}, "mean_stress_in_the_plane_GPa": -15.6}, "gap_eV": {"r²SCAN+rVV10": 1.92, "HSE06": 2.68}}}}, "lowest_free_path_found": {"search": "PET-MAD relaxed 10 paths, towards 1 reversed state. The one that was kept, by its r²SCAN+rVV10 top, began as the route by the layered hexagonal structure, taken by single columns. It has 14 high summits in PET-MAD, of which r²SCAN+rVV10 refined 1.", "barrier_meV_per_formula_unit": {"r²SCAN+rVV10": 46.5, "r²SCAN": 46.1, "PBEsol": 41.8, "LDA": 42.0, "HSE06": 44.2}, "r²SCAN+rVV10": {"barrier_eV_per_cell": 2.23, "barrier_over_the_lowest_uniform_one": 0.31, "columns_at_the_top": {"under a fifth of the way": 13, "on their way": 1, "over four fifths of the way": 10}}, "top": {"r²SCAN+rVV10": {"a_A": 3.308, "c_A": 4.843, "c_over_a": 1.464, "mean_u": 0.4885, "least_and_most_buckling_of_a_column_A": [-0.55, 0.54], "volume_per_cation_site_A3": 22.95, "by_element": {"Al": {"coordination": 3.9, "bond_A": 1.9, "bader_charge_e": 2.5}, "Sc": {"coordination": 4.1, "bond_A": 2.099, "bader_charge_e": 1.9}, "Zr": {"coordination": 4.6, "bond_A": 2.114, "bader_charge_e": 2.34}, "N": {"coordination": 3.7, "bond_A": 1.942, "bader_charge_e": -2.29}}, "mean_stress_in_the_plane_GPa": 0.0}, "gap_eV": {"r²SCAN+rVV10": 2.71, "HSE06": 3.52}}}, "changes": {"from": "Al0.75Sc0.25N with Zr on 6.25% of the cation sites and compensating vacancies on 2.08% of the cation sites, as a (0001) film at 0% biaxial strain", "the barrier to uniform reversal by the layered hexagonal structure, in meV per formula unit": {"r²SCAN+rVV10": -52.0, "r²SCAN": -51.5, "PBEsol": -49.0, "LDA": -50.5, "HSE06": -51.1, "methods_agree_on_the_sign": "yes"}, "the barrier on the lowest free path found, in meV per formula unit": {"r²SCAN+rVV10": -10.6, "r²SCAN": -10.0, "PBEsol": -10.5, "LDA": -11.4, "HSE06": -10.0, "methods_agree_on_the_sign": "yes"}, "the polarisation that reverses by the layered hexagonal structure, in μC/cm²": {"r²SCAN+rVV10": -6.9, "r²SCAN": -6.7, "PBEsol": -7.9, "LDA": -8.4, "methods_agree_on_the_sign": "yes"}}, "r²SCAN+rVV10_structure_at_the_top_by_the_layered_hexagonal_structure": {"cell_A": [[9.925, 0.0, 0.0], [0.0, 11.461, 0.0], [0.0, 0.0, 8.911]], "fractional_positions": {"Al": "0.9980 0.0049 0.9776; 0.1562 0.2542 0.9769; 0.0018 0.1621 0.2297; 0.1692 0.4086 0.2259; 0.9976 0.0000 0.4758; 0.1581 0.2503 0.4737; 0.9972 0.1624 0.7231; 0.1635 0.4167 0.7233; 0.0017 0.4947 0.9788; 0.1625 0.9245 0.2280; 0.0034 0.4964 0.4728; 0.1629 0.7536 0.4836; 0.9963 0.6682 0.7232; 0.1598 0.9197 0.7246; 0.3293 0.1714 0.2273; 0.5013 0.4095 0.2437; 0.5037 0.2430 0.4715; 0.3292 0.4961 0.9749; 0.5026 0.7522 0.9727; 0.5003 0.9220 0.2293; 0.5017 0.7595 0.4860; 0.5022 0.9191 0.7258; 0.8396 0.2436 0.9851; 0.6665 0.1600 0.2311; 0.6708 0.9971 0.4765; 0.8360 0.2363 0.4699; 0.6705 0.1569 0.7217; 0.8331 0.7544 0.9636; 0.8353 0.9231 0.2325; 0.8343 0.7581 0.4928; 0.6712 0.6764 0.7091; 0.8383 0.9201 0.7225", "Sc": "0.1609 0.7521 0.9674; 0.3284 0.0033 0.9778; 0.5034 0.2520 0.9783; 0.3300 0.9995 0.4754; 0.3265 0.1741 0.7231; 0.5131 0.4178 0.6948; 0.3372 0.6675 0.2243; 0.3312 0.4964 0.4701; 0.3355 0.6681 0.7248; 0.6731 0.9941 0.9777; 0.8286 0.4069 0.2474; 0.6636 0.6661 0.2646", "Zr": "0.9956 0.6692 0.2309; 0.8375 0.4113 0.7103; 0.6679 0.5091 0.9802", "N": "0.9992 0.0014 0.2288; 0.1622 0.2471 0.2271; 0.0022 0.1602 0.4746; 0.1564 0.4099 0.4737; 0.0003 0.0020 0.7259; 0.1444 0.2580 0.7254; 0.0003 0.1657 0.9797; 0.1639 0.4174 0.9773; 0.0105 0.4922 0.2279; 0.1647 0.7640 0.2280; 0.9989 0.6649 0.4807; 0.1513 0.9124 0.4758; 0.0109 0.5086 0.7250; 0.1522 0.7572 0.7259; 0.9834 0.6567 0.9753; 0.1530 0.9235 0.9781; 0.3310 0.0050 0.2283; 0.5015 0.2425 0.2299; 0.3279 0.1781 0.4747; 0.4999 0.4023 0.4687; 0.3299 0.9915 0.7253; 0.5151 0.2409 0.7225; 0.3181 0.1790 0.9774; 0.4914 0.4240 0.9786; 0.3331 0.4859 0.2228; 0.4999 0.7642 0.2311; 0.3320 0.6821 0.4791; 0.5096 0.9195 0.4789; 0.3258 0.4915 0.7250; 0.5103 0.7586 0.7280; 0.3425 0.6616 0.9758; 0.4966 0.9099 0.9778; 0.6677 0.9977 0.2318; 0.8336 0.2305 0.2328; 0.6681 0.1597 0.4734; 0.8563 0.3984 0.4778; 0.6700 0.9952 0.7239; 0.8320 0.2312 0.7228; 0.6808 0.1678 0.9809; 0.8470 0.4050 0.9742; 0.6572 0.4937 0.2145; 0.8308 0.7650 0.2324; 0.6685 0.6884 0.4907; 0.8365 0.9208 0.4808; 0.6791 0.5171 0.7387; 0.8391 0.7559 0.7238; 0.6690 0.6861 0.9706; 0.8503 0.9117 0.9756"}}, "run_times": ["one route's r²SCAN+rVV10 relaxations and elastic bands in our DFT code, with starts and steps from PET-MAD (95 atoms): 690 s on 8 vCPUs (AMD EPYC 9755).", "a search for paths with PET-MAD, and its r²SCAN+rVV10 saddles in our DFT code, 2 runs (95 atoms): 1,731 to 4,425 s each on 16 vCPUs (Intel Xeon 6975P-C).", "r²SCAN+rVV10 single points in our DFT code, with a search for lower electronic states and Bader charges (95 atoms): 558 s on 8 vCPUs (AMD EPYC 9755).", "the phases, bands and saddle relaxed again in r²SCAN, in our DFT code, with steps from PET-MAD (95 atoms): 622 s on 8 vCPUs (AMD EPYC 9755).", "r²SCAN single points in our DFT code, with a search for lower electronic states (95 atoms): 238 s on 8 vCPUs (AMD EPYC 9755).", "the phases, bands and saddle relaxed again in PBEsol, in our DFT code, with steps from PET-MAD (95 atoms): 473 s on 8 vCPUs (AMD EPYC 9755).", "PBEsol single points in our DFT code, with a search for lower electronic states (95 atoms): 54 s on 8 vCPUs (AMD EPYC 9755).", "the phases, bands and saddle relaxed again in LDA, in our DFT code, with steps from PET-MAD (95 atoms): 471 s on 8 vCPUs (AMD EPYC 9755).", "LDA single points in our DFT code, with a search for lower electronic states (95 atoms): 51 s on 8 vCPUs (AMD EPYC 9755).", "HSE06 single points in our DFT code, with a search for lower electronic states (95 atoms): 27 s on one H100.", "r²SCAN+rVV10 single points in our DFT code, with a search for lower electronic states and Berry phases (95 atoms): 508 s on 8 vCPUs (AMD EPYC 9755).", "r²SCAN single points in our DFT code, with a search for lower electronic states and Berry phases (95 atoms): 392 s on 8 vCPUs (AMD EPYC 9755).", "PBEsol single points in our DFT code, with a search for lower electronic states and Berry phases (95 atoms): 92 s on 8 vCPUs (AMD EPYC 9755).", "LDA single points in our DFT code, with a search for lower electronic states and Berry phases (95 atoms): 139 s on 8 vCPUs (AMD EPYC 9755)."]}